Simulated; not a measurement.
{"film": "amorphous Ga₂O₃", "defect": "an oxygen vacancy", "method": "Plane-wave PAW DFT in VASP 6.6.1, with the potentials In_d, Ga_d_GW, Zn, O and H, at 450 eV, in a periodic amorphous cell of about 72 metal atoms, made self-consistent at the one k-point (¼, ¼, ¼). Each run begins with a rough one in PBEsol, which in a charged cell gives a BRMIX warning, as it starts from neutral atoms. Every run is a single point at a structure that r²SCAN relaxed in our DFT code, in a cell that a learned potential had quenched. A defect's structure is a minimum from a search about one site. It needn't be the lowest there, nor its charge the stable one. The cell has one defect for about 100 O, and a uniform background cancels any charge. Its O are matched to the perfect film's by the least movement, which also names any vacant site, and a distance from the defect is from the nearest of that site and its H. r²SCAN and LAK are meta-GGAs, and HSE06 is a screened hybrid. A shift is a core electron's binding energy, as XPS sees it, less its element's mean in the perfect cell. An initial-state shift has no hole, and is that of the depth of r²SCAN's 1s level, for the metals too. A shift with the hole comes from the cost in total energy of taking an electron from one atom's O 1s, In 3d, Ga 2p or Zn 2p shell and out of the cell, while the valence electrons relax, without spin, and the atoms and the other core electrons are held. That cost less the 1s level's depth is set against its mean over eight O, or two atoms of that metal, drawn at random from the perfect cell, and the difference is added to the initial-state shift. A defect's cell is aligned with the perfect one on the levels of the half of the atoms that lie furthest from the defect. The atoms described are any hydroxyl's O, the nearest metal to any H on metal and, where electrons are trapped, the nearby metal or pair of metals whose spheres gain most s electrons in r²SCAN. Beside an H, those must also match the metals that hold the electrons in our DFT code. If that leaves no O or no metal, the most changed one is added, which is that within 4 Å whose 1s level the defect moves most, up or down. In, Ga and Zn count as bonded to O within 2.65, 2.35 and 2.5 Å, and to H within 2.45, 2.2 and 2.25, and H to O within 1.3.", "film's_making": "The film is modelled by 8 cubic, periodic and stoichiometric cells of 180 atoms, with no surface and no hydrogen of their own. A learned potential cooled each from a melt, at 10 K/ps from 1,900 to 700 K, at no pressure. r²SCAN relaxed the cells to zero pressure, though a cube keeps a shear stress of about 1 GPa, and aged them: it put a vacancy (neutral, and +2) or a proton at each O, or a hydride beside each metal atom, relaxed, undid that and relaxed again, and kept any form that was over 0.04 eV lower with no O–O or metal–metal bond. A wider search can still find lower ones. A sputtered or ALD film isn't made so, and its structure may differ.", "known_errors": "An initial-state shift can have the wrong sign beside a defect: in our first 450 or so defects, r²SCAN's hole added 0.4 to 1.0 eV at a hydroxyl, and took 0.3 to 1.0 eV from a metal with trapped electrons, 0.2 ± 0.1 from a hydride's metal and 0.1 ± 0.2 from an O beside a vacancy. Beside a charged defect that was alone, with no free carriers, the shifts would be roughly 0.2 eV higher for each positive charge and lower for each negative one, which can be 100% of them, and that isn't added. The few drawn atoms leave the zero of the shifts with a hole unsure by about 0.04 eV, or 8% of a shift of 0.5 eV. In five defects' cells, a cutoff of 600 eV or four k-points moved r²SCAN's shifts by at most 0.01 eV, or 2% of their mean size. Between gases, such shifts were within about 5% of those of PySCF with all electrons, though each metal had only two or three gases. No larger cell was tried, and no second code has repeated a film.", "lab_check": "Against hydroxyls' measured O 1s shifts in eight crystalline hydroxides and oxyhydroxides, r²SCAN's were 14% (0.16 eV) off on average, mostly too small, which passes our bar of 25%. LAK's and HSE06's were 12% off. In amorphous InGaZnO₄, ZnGa₂O₄ and ZnAl₂O₄, seven separations of O 1s from a metal's line, less the same in that metal's own oxide, were 92% (0.23 eV) off in r²SCAN, which misses that bar, though the sources themselves scatter by 0.1 to 0.3 eV. The shifts of metal–metal bonds in GaSe and InSe had the right sign and were 33% too small, but are too few for a test. No shift at a vacancy or a hydride was checked.", "series": "XPS shifts: oxygen vacancies in amorphous Ga₂O₃", "cell": {"name": "cell 7, site 166", "atoms_with_no_defect": "Ga72 O108", "side_Å": 12.8, "film's_density_g/cm³": 5.26}, "charge": "0", "metals_about_the_vacant_site_in_the_perfect_film": "Ga3", "atoms_within_4_Å_of_the_defect_or_described_below,_by_their_numbers_in_this_cell,_xyz_in_Å": "the vacant site: 0.00 0.00 0.00; Ga 7: 0.44 0.04 1.43; Ga 64: -1.54 0.53 -0.02; Ga 42: 1.04 -0.42 -1.72; O 136: -0.11 1.10 -2.08; O 102: 1.46 -2.02 -0.87; O 103: 2.28 -0.29 1.41; O 151: -2.22 -0.18 -1.65; O 154: -0.26 -1.35 2.50; O 165: -2.63 -0.36 1.22; O 153: 0.65 1.58 2.54; O 122: 2.45 0.84 -1.65; O 97: -1.64 -2.65 0.19; Ga 53: 0.02 -3.15 -0.35; O 167: -2.10 2.39 -0.06; Ga 2: 1.31 2.33 -2.07; Ga 20: -1.99 -2.07 1.97; O 88: 0.79 -1.17 -3.41; Ga 31: -1.60 0.88 -3.31; O 170: 1.13 3.59 -0.75; Ga 28: 2.41 2.15 2.36", "atoms": [{"line": "O 1s of atom 136", "is": "the most changed O within 4 Å", "neighbours_(and_how_many_O_each_metal_has)": "Ga at 1.88 Å (4 O), Ga at 1.93 Å (4 O), Ga at 1.94 Å (5 O)", "from_the_defect_Å": 2.36, "in_the_perfect_film": "Ga at 1.84 Å (4 O), Ga at 1.87 Å (5 O), Ga at 2.06 Å (5 O)", "moved_from_there_Å": 0.21, "initial-state_shift_in_r²SCAN_eV": 0.44, "of_which_the_change_from_the_perfect_film_eV": 0.78, "shift_with_the_hole_eV": {"r²SCAN": 0.2, "LAK": 0.17, "HSE06": 0.2}}, {"line": "Ga 2p of atom 7", "is": "a metal with a share of the trapped electrons", "neighbours": "O at 1.87, 1.88 and 1.91 Å; nearest metal Ga at 2.50 Å", "from_the_defect_Å": 1.5, "in_the_perfect_film": "O at 1.81, 1.82, 1.82 and 1.85 Å; nearest metal Ga at 2.98 Å", "moved_from_there_Å": 0.38, "s_electrons_gained_in_r²SCAN": 0.08, "initial-state_shift_in_r²SCAN_eV": -0.12, "of_which_the_change_from_the_perfect_film_eV": 0.2, "shift_with_the_hole_eV": {"r²SCAN": -0.55, "LAK": -0.6, "HSE06": -0.59}}, {"line": "Ga 2p of atom 64", "is": "a metal with a share of the trapped electrons", "neighbours": "O at 1.88, 1.91 and 1.94 Å; nearest metal Ga at 2.50 Å", "from_the_defect_Å": 1.63, "in_the_perfect_film": "O at 1.83, 1.84, 1.85 and 1.88 Å; nearest metal Ga at 3.11 Å", "moved_from_there_Å": 0.26, "s_electrons_gained_in_r²SCAN": 0.07, "initial-state_shift_in_r²SCAN_eV": 0.03, "of_which_the_change_from_the_perfect_film_eV": 0.18, "shift_with_the_hole_eV": {"r²SCAN": -0.39, "LAK": -0.42, "HSE06": -0.43}}], "other_atoms_within_4_Å": {"columns": "the atom (and its neighbours), its distance from the defect in Å, its initial-state shift in r²SCAN, and the change in that from the perfect film, in eV", "rows": ["Ga 42 (4 O, was 5 O) 2.05 0.80 0.68", "O 102 (Ga3) 2.64 0.62 0.55", "O 103 (Ga3) 2.69 -0.42 0.03", "O 151 (Ga3) 2.77 0.11 0.09", "O 154 (Ga3) 2.85 -0.17 -0.20", "O 165 (Ga3) 2.92 -0.64 -0.21", "O 153 (Ga3) 3.06 -0.07 -0.24", "O 122 (Ga3) 3.07 0.61 0.25", "O 97 (Ga3) 3.12 -0.61 0.01", "Ga 53 (4 O) 3.17 0.06 0.11", "O 167 (Ga3) 3.18 0.30 -0.17", "Ga 2 (4 O) 3.38 0.40 0.23", "Ga 20 (6 O) 3.48 -0.63 -0.09", "O 88 (Ga3) 3.69 0.27 0.15", "Ga 31 (5 O) 3.78 0.26 0.28", "O 170 (Ga3) 3.84 0.51 0.09", "Ga 28 (4 O) 4.00 -0.23 -0.06"]}, "initial-state_shifts_in_r²SCAN_of_the_cell's_107_O": {"mean_change_from_the_perfect_film_of_the_12_within_4_Å_eV": 0.09, "greatest_eV": {"here": 0.87, "at_the_same_sites_in_the_perfect_film": 0.9}, "number_over_+0.8_eV": {"here": 3, "at_the_same_sites_in_the_perfect_film": 2}}, "mean_seconds_for_one_hole_on_16_vCPUs,_with_the_last_two_starting_from_r²SCAN's_orbitals": {"the start in PBEsol": 284, "r²SCAN": 367, "LAK": 389, "HSE06": 2792}, "run_times": ["r²SCAN ground state, with core levels and field gradients, in VASP, 2 runs (179 to 180 atoms): 567 to 1,113 s each on 16 vCPUs (AMD EPYC).", "single points with a core hole in r²SCAN, then LAK, then HSE06, in VASP, 3 runs (179 atoms): 3,399 to 4,475 s each on 16 vCPUs (AMD EPYC).", "LAK ground state, with core levels and field gradients, in VASP (179 atoms): 880 s on 16 vCPUs (AMD EPYC).", "HSE06 ground state, with core levels and field gradients, in VASP (179 atoms): 2,855 s on 16 vCPUs (Intel Xeon)."]}